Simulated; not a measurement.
{"formula": "Pd2AgAl3", "space_group": "P4/mmm", "property": "orbital make-up of the electronic states", "method": {"name": "r²SCAN, with Löwdin's projections of the states", "program": "our DFT code", "known_error": "In our tests on 61 crystals, our DFT code and VASP agreed within 0.05 eV on a centre and 1 point on a share nine times in ten, but another choice of orbitals often changes a share by 10 to 60% of itself, and typically moves a centre by 0.1 eV, or by 0.3 for an early metal's d and 0.7 for a metal's p."}, "notes": ["Our DFT code projects the states on free atoms' orbitals, made orthogonal by Löwdin's method, and our own script averages over energy, so counts and shares are approximate.", "A shell's centre is the mean energy of the middle 80% of its filled states, over all its element's atoms, and its marks are the means around their 10% and 90% points. Its count includes its share of the bonds, so a formally empty shell has one too.", "Energies are from the Fermi level, and states are counted down to −12 eV, or −17 for Al 3p. A shell may have gaps between its marks, so its centre is a mean and needn't be a level. Weight in a distant band can pull a mark far out, and the centre too.", "Densities of states are of both spins, and are converged to about 5%, except beside narrow peaks and in dips. Those at the Fermi level are averaged over about 0.1 eV, so beside a steep edge they take in its tail.", "The rest of the states lies in shells that aren't named, such as most elements' outer s, or in no orbital, as between the atoms. Most metals' empty p shells aren't projected on, so their neighbours' counts and shares take in part of that weight."], "values": {"filled_shells": {"Pd 4d": {"electrons_per_atom": 9.4, "centre_eV": -4.26, "lower_mark_eV": -6.2, "upper_mark_eV": -2.4}, "Ag 4d": {"electrons_per_atom": 9.7, "centre_eV": -6.19, "lower_mark_eV": -7.4, "upper_mark_eV": -4.7}, "Al 3p": {"electrons_per_atom": 2.3, "centre_eV": -4.37, "lower_mark_eV": -8.2, "upper_mark_eV": -0.8}}, "states_at_the_fermi_level_per_eV_per_atom": 0.24, "mean_states_per_eV_per_atom_in_ranges_from_the_fermi_level": {"−1.5 to 0 eV": 0.33, "−0.3 to 0 eV": 0.26, "0 to 0.3 eV": 0.24, "0 to 1.5 eV": 0.18}, "shares_at_the_fermi_level_percent": {"Al 3p": 53, "Pd 4d": 22, "Ag 4d": 3, "the rest": 21}, "states_at_the_fermi_level_per_eV_per_atom_of_its_element": {"Pd 4d": 0.16, "Ag 4d": 0.042, "Al 3p": 0.26}}, "structure": {"cell": {"a": 3.082, "c": 9.356}, "sites": [["Pd", "2g", 0, 0, 0.3368], ["Ag", "1a", 0, 0, 0], ["Al", "1d", 0.5, 0.5, 0.5], ["Al", "2h", 0.5, 0.5, 0.1825]], "relaxed_in": "r²SCAN", "starting_structure": "a calculated one from the Alexandria database"}, "ground_state": {"method": "r²SCAN", "program": "our DFT code", "energy_above_hull_meV_per_atom": 62, "magnetic_order": "none"}, "notes_on_the_results": {"notes": ["Within 1.5 eV of the Fermi level the density of states, per eV and atom and averaged over about 0.1 eV, is highest (0.47) at −1.30 eV. It stays above half of that from −2.18 to +0.13 eV, which reaches beyond those 1.5 eV. Within 1.5 eV of the Fermi level it is lowest (0.13) at +1.35 eV."]}, "run_times": {"this_property": ["Our DFT code, r²SCAN single point with density of states (6 atoms, 576 k-points, 3,087-point k-mesh for the density of states): 26 s on 4 vCPUs (AMD EPYC)."]}}